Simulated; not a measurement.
{"formula": "TiV3O8", "space_group": "P1", "property": "lattice thermal conductivity", "of": {"temperature_K": 600}, "method": {"name": "the phonons' Boltzmann equation with three-phonon, four-phonon and isotope scattering but none by spins, and wave-like tunnelling between branches, on forces from r²SCAN+U", "program": "The DFT code, phono3py 4.13 and FourPhonon 1.3, with our own scripts for the force constants", "known_error": "In our test of r²SCAN near 300 K on 44 crystals that are bonded in three dimensions, it lay typically 13% above single crystals' measured values and 50% above polycrystals', and one in ten was off by a factor of 2. None of those was a metal or a magnet, or held hydrogen."}, "notes": ["The crystal is taken as perfectly ordered, and any mixing of its elements on one kind of site, as in a solid solution, would usually lower the conductivity, and greatly if their masses differ widely.", "The conductivity is a mean over directions, for the perfect lattice as it is at 0 K, whether or not that survives to this temperature.", "The force constants were fitted to the forces in 294 randomly displaced supercells, with Born charges found by perturbation theory with PBEsol+U, on the crystal as relaxed in that, with a U of 2.4 eV on V.", "The forces are those of the ferromagnetic state that was calculated, at 0 K. Heat that the spins carry is left out, and so is their scattering of phonons. That scattering would lower the lattice's part, above all where the spins are disordered. In our test at 300 K, MnF₂, MnO and MnTe, and NiO and Fe₂O₃ with a U, came out at 0.7 to 1.4 times their measured conductivities, but Cr₂O₃ at 3.4 times.", "The strongest bonds set the cubic forces' share, which says little of a loosely held atom.", "The carriers' medians are weighted by the heat that each mode carries, and that of the free path needn't be the product of the other two. These medians follow whichever modes still carry the heat, so more scattering can raise them.", "Branches are counted from the lowest at each wavevector.", "The phonons' mesh has 637 wavevectors, and a listed mode's share of the heat is that of all its equivalent wavevectors together. The modes nearest Γ also stand for the longer waves that the mesh misses, so their shares, and those of the lowest frequencies, depend on the mesh.", "Tunnelling between branches is in the conductivity, and is left out of the shares of the heat and of the medians.", "An element's sites are numbered in the order in which the structure lists them.", "The heat capacity and the diffusivity too are the vibrations' alone.", "Wavevectors q are in the reciprocal axes of the conventional cell.", "The remaining notes are on the crystal's structure and ground state.", "r²SCAN+U can choose the wrong magnetic order, or give one to a crystal that really has none.", "A U can give moments to a compound with one d electron that really has none, as it does the metal SrVO₃, and VO₂, whose ions really pair.", "With a U, an order of the d orbitals can distort a crystal far more than it really does."], "caution": "The crystal's structure or ground state is in some doubt; see the notes after the results.", "values": {"conductivity_W_per_m_K": 4.2, "conductivity_by_axis_W_per_m_K": {"a": 4.7, "b": 3.7, "c": 3.9}, "principal_conductivities_W_per_m_K": [3.7, 4.0, 4.8], "isotopically_pure_conductivity_W_per_m_K": 4.2, "conductivity_in_100_nm_grains_W_per_m_K": 3.5, "conductivity_by_axis_within_one_100_nm_grain_W_per_m_K": {"a": 4.0, "b": 3.1, "c": 3.2}, "frequency_below_which_heat_is_carried_in_100_nm_grains_cm-1": {"50%": 101, "90%": 347}, "percent_of_heat_by_the_lowest_three_branches_in_100_nm_grains": 68, "lattice_thermal_diffusivity_mm2_per_s": 1.3, "isochoric_heat_capacity_MJ_per_m3_K": 3.26, "heat_carriers": {"median_free_path_nm": 13, "median_speed_km_per_s": 3.7, "median_lifetime_ps": 3.2, "percent_of_heat_capacity_that_carries_half_the_heat": 0.84}, "frequency_below_which_heat_is_carried_cm-1": {"50%": 85, "90%": 315}, "percent_of_heat_by_frequency_cm-1": {"0 to 50": 21, "50 to 100": 37, "100 to 150": 16, "150 to 200": 7, "200 to 250": 5, "250 to 300": 3, "300 to 350": 3, "350 to 400": 2, "400 to 450": 1, "450 to 500": 1, "over 500": 5}, "percent_of_heat_by_branch": {"1": 30, "2": 24, "3": 20, "4": 3, "5": 2, "6": 2, "7 to 36": 19}, "modes_that_carry_the_most_heat": [{"branch": 2, "at": "q = (0, 0, 1/7)", "equivalent_wavevectors": 2, "frequency_cm-1": 30, "speed_km_per_s": 3.8, "lifetime_ps": 43, "percent_of_heat": 3.1}, {"branch": 1, "at": "q = (0, 0, 1/7)", "equivalent_wavevectors": 2, "frequency_cm-1": 27, "speed_km_per_s": 3.5, "lifetime_ps": 49, "percent_of_heat": 2.9}, {"branch": 1, "at": "q = (1/13, 0, 0)", "equivalent_wavevectors": 2, "frequency_cm-1": 28, "speed_km_per_s": 4.0, "lifetime_ps": 38, "percent_of_heat": 2.8}, {"branch": 2, "at": "q = (1/13, 0, 0)", "equivalent_wavevectors": 2, "frequency_cm-1": 33, "speed_km_per_s": 4.5, "lifetime_ps": 21, "percent_of_heat": 2.0}, {"branch": 1, "at": "q = (0, 1/7, 0)", "equivalent_wavevectors": 2, "frequency_cm-1": 27, "speed_km_per_s": 3.3, "lifetime_ps": 35, "percent_of_heat": 2.0}, {"branch": 3, "at": "q = (0, 1/7, 0)", "equivalent_wavevectors": 2, "frequency_cm-1": 66, "speed_km_per_s": 8.0, "lifetime_ps": 5.9, "percent_of_heat": 1.9}, {"branch": 3, "at": "q = (0, 1/7, −1/7)", "equivalent_wavevectors": 2, "frequency_cm-1": 77, "speed_km_per_s": 7.9, "lifetime_ps": 5.4, "percent_of_heat": 1.7}, {"branch": 3, "at": "q = (1/13, 0, 0)", "equivalent_wavevectors": 2, "frequency_cm-1": 58, "speed_km_per_s": 7.8, "lifetime_ps": 4.9, "percent_of_heat": 1.4}], "heat_capacity_weighted_anharmonic_linewidth_percent_of_frequency": 3.9, "cubic_forces_at_classical_thermal_displacements_percent_of_harmonic": 22, "four_phonon_percent_of_heat_carrying_phonons_scattering": 8, "tunnelling_percent_of_conductivity": 19}, "structure": {"cell": {"a": 3.714, "b": 6.357, "c": 6.435, "alpha": 106.58, "beta": 90.34, "gamma": 106.38}, "sites": [["Ti", "1a", 0, 0, 0], ["V", "1a", 0.6229, 0.2362, 0.4536], ["V", "1a", 0.6591, 0.4167, 0.0373], ["V", "1a", 0.9659, 0.826, 0.4168], ["O", "1a", 0.0811, 0.1506, 0.379], ["O", "1a", 0.177, 0.3559, 0.0197], ["O", "1a", 0.459, 0.8956, 0.4206], ["O", "1a", 0.5468, 0.0936, 0.0658], ["O", "1a", 0.6798, 0.35, 0.7205], ["O", "1a", 0.7619, 0.5063, 0.3513], ["O", "1a", 0.8705, 0.7329, 0.0925], ["O", "1a", 0.9458, 0.8861, 0.72]], "relaxed_in": "r²SCAN+U (U = 1.4 eV on Ti and 1 eV on V)", "starting_structure": "a calculated one from the Materials Project"}, "ground_state": {"method": "r²SCAN+U", "program": "dft", "energy_above_hull_meV_per_atom": 22, "magnetic_order": "ferromagnetic", "kind_of_order_is_decided_in_this_method": false}, "notes_on_the_results": {"notes": ["The direction of the lowest principal value lies 16° from b.", "The conductivity would be 8% higher without four-phonon scattering, and unchanged in the relaxation-time approximation.", "Our own correction for the longest sound waves, which phono3py's mesh samples poorly, gives 12% of the conductivity.", "The grains' walls are taken to scatter every phonon. The conductivity in grains includes 0.80 W/(m K) of tunnelling, which was calculated again with the walls' scattering added to the modes' widths. The values by axis within one grain include tunnelling.", "Tunnelling isn't calculated again for the mean values without four-phonon scattering and with one isotope of each element, but is held at 0.80 W/(m K).", "By the fitted force constants, the lowest optical mode at Γ is 146 cm⁻¹, with 70% of its kinetic energy on V (39% on V3 and 23% on V2), 15% on O and 14% on Ti; and the lowest mode of the waves that double the cell, at q = (0, 0, 1/2), is 72 cm⁻¹, moving the atoms mostly along b, with 49% of its kinetic energy on V (17% on V2 and 16% on V1), 35% on O and 16% on Ti. A mode can be low because its atoms are heavy, so these shares needn't show which atom is held most loosely.", "A separate calculation of its harmonic spectrum, by frozen waves, found no imaginary mode at its own wavevectors.", "The remaining notes are on the crystal's structure and ground state.", "The crystal's relaxation began in space group Cm with 12 atoms in the primitive cell, and didn't keep that symmetry.", "The magnetic order is undecided, since the lowest states are too close to rank with confidence.", "The gap depends on the order: in r²SCAN+U and on the same k-points, another state, with opposed spins and no net moment, has a gap that is 0.24 eV wider."]}, "run_times": {"this_property": ["Drawing of randomly displaced supercells: 4 s on 4 vCPUs (AMD EPYC).", "r²SCAN+U single point, 300 runs (spin-polarised): from 36 s (36 atoms, 42 k-points) to 3.8 min (60 atoms, 42 k-points) on 16 vCPUs, summing to 6.6 h.", "PBEsol+U single point, 4 runs (12 atoms, spin-polarised): from 7 s (45 k-points, light settings) to 20 s (72 k-points) on 4 vCPUs (AMD EPYC), summing to 52 s.", "PBEsol+U single point, 2 runs (12 atoms, spin-polarised): 19 s (300 k-points) and 27 s (360 k-points) on 16 vCPUs (AMD EPYC).", "PBEsol+U search for the lowest filling of the orbitals, 2 runs (12 atoms, 16 k-points, spin-polarised, light settings): 7 to 20 s each on 4 vCPUs (AMD EPYC).", "PBEsol+U relaxation (12 atoms, 128 k-points, spin-polarised, 8 steps): 29 s on 16 vCPUs (AMD EPYC).", "PBEsol+U single point with band energies, 3 runs (12 atoms, 300 k-points, spin-polarised): from 21 s (bands at 30 k-points) to 45 s (bands at 532 k-points) on 16 vCPUs (AMD EPYC), summing to 88 s.", "PBEsol+U DFPT permittivity and Born charges with their ground state (12 atoms, 180 k-points, further k-points of its own for the field's response, spin-polarised): 51 s on 16 vCPUs (AMD EPYC).", "phono3py and FourPhonon, phonon Boltzmann transport with three-phonon scattering and randomly sampled four-phonon processes, after a fit of force constants to given forces (12 atoms, 637 three-phonon q-points): 19 min on 16 vCPUs (AMD EPYC).", "Together these used 111 vCPU-hours."]}}